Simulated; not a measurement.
{"formula": "Li4Ag4Al", "space_group": "I4/mmm", "property": "relaxed structure and formation energy", "method": {"name": "r²SCAN", "program": "dft", "known_error": "On alloys and other crystals with few anions or none in our tests, it missed measured formation enthalpies by 0.05 eV per atom and volumes by 1.5% on average. Its competing phases and elements may have used any of our builds. Put on one zero, their energies agreed within 0.13 meV per atom in nine of ten, but about one magnetic run in fifty ended in another state."}, "notes": ["A learned potential took the relaxation's first steps, and DFT finished it. No distortion of lower symmetry was looked for, except any that an order of spins or orbitals brings, so the crystal may be unstable against one.", "The hull is built from a list of measured and predicted phases of these elements, in the same method. Most of those were relaxed by a learned potential and then loosely by DFT, which in a few left the potential's cell as it was.", "In our tests the cohesive energies of 22 transition metals missed by 0.4 eV per atom on average, and a compound carries its elements' errors in proportion.", "The states at the Fermi level are averaged over about 0.1 eV.", "The formation energy is relative to bcc Li, fcc Ag and fcc Al.", "Our list of phases has no other structure of this formula, so none was compared."], "structure": {"cell": {"a": 8.251, "c": 4.198}, "sites": [["Li", "8h", 0.3332, 0.3332, 0], ["Ag", "8i", 0.3263, 0, 0], ["Al", "2a", 0, 0, 0]], "relaxed_in": "r²SCAN", "before_relaxation": {"source": "a calculated one from the Alexandria database", "space_group": "I4/mmm", "cell": {"a": 8.199, "c": 4.352}, "sites": [["Li", "8h", 0.3338, 0.3338, 0], ["Ag", "8i", 0.3247, 0, 0], ["Al", "2a", 0, 0, 0]]}}, "values": {"formation_energy_eV_per_atom": -0.167, "energy_above_hull_meV_per_atom": 28, "cohesive_energy_eV_per_atom": 2.54, "band_gap_eV": 0.0, "states_at_fermi_level_per_eV_per_atom": 0.32, "unenhanced_sommerfeld_coefficient_mJ_per_K2_per_mol_of_atoms": 0.74, "density_g_per_cm3": 5.65, "volume_Å3_per_atom": 15.88, "magnetic_order": "none", "dimensions_of_bonding": 3, "is_polar": false, "nearest_neighbours_Å": {"Ag–Al": 2.69, "Li–Ag": 2.75}, "neighbours": {"Li": "6 Ag (2 at 2.75 and 4 at 2.83 Å), 4 Li (2 at 2.75 and 2 at 2.86 Å) and 2 Al at 2.86 Å [cuboctahedron]", "Ag": "1 Al at 2.69 Å, 6 Li (2 at 2.75 and 4 at 2.83 Å) and 5 Ag (1 at 2.87 and 4 at 2.92 Å) [cuboctahedron]", "Al": "4 Ag at 2.69 Å and 8 Li at 2.86 Å [cuboctahedron]"}, "lowest_mixture_of_other_formulas": [{"formula": "LiAg", "space_group": "I4_1/amd", "share_of_atoms": 0.444, "formation_energy_eV_per_atom": -0.17, "structure_is_from": "Alexandria"}, {"formula": "Li2Ag3Al", "space_group": "P-3m1", "share_of_atoms": 0.333, "formation_energy_eV_per_atom": -0.207, "structure_is_by_analogy": true}, {"formula": "Li2AgAl", "space_group": "F-43m", "share_of_atoms": 0.222, "formation_energy_eV_per_atom": -0.227, "structure_is_from": "the Materials Project"}], "energy_above_that_mixture_meV_per_atom": 28}, "notes_on_the_results": {"notes": ["The relaxed crystal is itself among the listed phases, one from Alexandria.", "No lower state came from starting with parallel spins."]}, "run_times": {"relaxation_and_ground_state": ["The learned potential PET-MAD, first guess at the structure, which DFT may not use (9 atoms): 9 s on 4 vCPUs (Intel Xeon).", "r²SCAN single point, 5 runs (9 atoms): from 4 s (81 k-points, spin-polarised) to 6 s (256 k-points, spin-polarised, light settings) on 4 vCPUs (AMD EPYC), summing to 26 s.", "r²SCAN relaxation (9 atoms, 320 k-points, 7 steps): 9 s on 4 vCPUs (AMD EPYC).", "r²SCAN relaxation (9 atoms, 648 k-points, 5 steps): 10 s on 16 vCPUs (Intel Xeon).", "r²SCAN single point with band energies (9 atoms, 320 k-points, bands at 150 k-points): 17 s on 16 vCPUs (Intel Xeon).", "Together these used 10 vCPU-minutes."]}}